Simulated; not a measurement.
{"formula": "Li4Y3AsS8", "space_group": "R-3m", "property": "orbital make-up of the electronic states", "method": {"name": "r²SCAN, with Löwdin's projections of the states", "program": "our DFT code", "known_error": "In our tests on 61 crystals, our DFT code and VASP agreed within 0.05 eV on a centre and 1 point on a share nine times in ten, but another choice of orbitals often changes a share by 10 to 60% of itself, and typically moves a centre by 0.1 eV, or by 0.3 for an early metal's d and 0.7 for a metal's p."}, "notes": ["Our DFT code projects the states on free atoms' orbitals, made orthogonal by Löwdin's method, and our own script averages over energy, so counts and shares are approximate.", "A shell's centre is the mean energy of the middle 80% of its filled states, over all its element's atoms, and its marks are the means around their 10% and 90% points. Its count includes its share of the bonds, so a formally empty shell has one too.", "Energies are from the valence-band top, and states are counted down to −17 eV. A shell may have gaps between its marks, so its centre is a mean and needn't be a level. Weight in a distant band can pull a mark far out, and the centre too.", "The shares of the highest filled and the lowest empty state are means over any states that are degenerate with them. Those within 0.3 eV can differ, since a flatter band nearby can outweigh that state.", "The rest of the states lies in shells that aren't named, such as most elements' outer s, or in no orbital, as between the atoms. Most metals' empty p shells aren't projected on, so their neighbours' counts and shares take in part of that weight.", "The d shell of Y is wide enough to take in part of the neighbours' states, so its weight in the filled states can be too high.", "The remaining notes are on the crystal's structure and ground state.", "The gap in r²SCAN is typically 20 to 30% too narrow, by our tests."], "structure": {"cell": {"a": 7.716, "c": 18.445}, "sites": [["Li", "3a", 0, 0, 0], ["Li", "9e", 0.5, 0, 0], ["Y", "9d", 0.5, 0, 0.5], ["As", "3b", 0, 0, 0.5], ["S", "6c", 0, 0, 0.2504], ["S", "18h", 0.1604, 0.8396, 0.582]], "relaxed_in": "r²SCAN", "starting_structure": "a calculated one from the Alexandria database"}, "values": {"filled_shells": {"Y 4d": {"electrons_per_atom": 1.8, "centre_eV": null, "lower_mark_eV": null, "upper_mark_eV": -1.2}, "As 4s": {"electrons_per_atom": 2.0, "centre_eV": -9.53, "lower_mark_eV": -13.4, "upper_mark_eV": -0.7}, "As 4p": {"electrons_per_atom": 2.4, "centre_eV": null, "lower_mark_eV": null, "upper_mark_eV": -2.5}, "S 3p": {"electrons_per_atom": 4.9, "centre_eV": -2.01, "lower_mark_eV": -3.8, "upper_mark_eV": -0.8}}, "shares_within_0.3_eV_of_the_valence_band_top_percent": {"S 3p": 72, "As 4s": 16, "Y 4d": 9, "As 4p": 1, "the rest": 2}, "shares_within_0.3_eV_of_the_conduction_band_bottom_percent": {"As 4p": 41, "Y 4d": 23, "S 3p": 13, "the rest": 22}, "shares_of_the_highest_filled_state_percent": {"S 3p": 75, "As 4s": 16, "Y 4d": 7, "the rest": 2}, "shares_of_the_lowest_empty_state_percent": {"As 4p": 55, "S 3p": 10, "Y 4d": 7, "the rest": 28}}, "ground_state": {"method": "r²SCAN", "program": "our DFT code", "energy_above_hull_meV_per_atom": 39, "magnetic_order": "none"}, "notes_on_the_results": {"notes": ["Part of Y 4d lies far down, among the s bands, which pull its lower mark down to −11.8 eV, and can pull its centre too, which comes out at −3.46 eV, so neither is given as a value.", "Part of As 4p lies far down, among the s bands, which pull its lower mark down to −11.5 eV, and can pull its centre too, which comes out at −4.65 eV, so neither is given as a value."]}, "run_times": {"this_property": ["Our DFT code, r²SCAN single point with density of states (16 atoms, 4×4×4 k-mesh, 9×9×9 k-mesh for the density of states): 21 s on 16 vCPUs (Intel Xeon)."]}}